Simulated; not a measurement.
{"formula": "Ni2TiAl", "space_group": "Fm-3m", "property": "relaxed structure and ground state", "method": {"name": "PBE+D3", "program": "dft", "in_general": "The crystal is relaxed with density functional theory in a plane-wave PAW code, using PBE+D3, with spin. That is PBE, a GGA functional, with the D3(BJ) correction for dispersion forces. DFT starts from a learned potential's guess (PET-MAD or PET-OMat) where that lies near the starting structure, and from the starting structure too where the guess goes far. A few collinear magnetic orders are tried wherever a moment survives, and the relaxation keeps the starting symmetry unless such an order lowers it. All this is at 0 K, for perfectly ordered crystals, without zero-point energy, spin–orbit coupling or a Hubbard U."}, "structure": {"cell": {"a": 5.823}, "sites": [["Ni", "8c", 0.25, 0.25, 0.25], ["Ti", "4a", 0, 0, 0], ["Al", "4b", 0.5, 0.5, 0.5]], "relaxed_in": "PBE+D3", "starting_structure": "a calculated one from the Materials Project", "before_relaxation": {"space_group": "Fm-3m", "cell": {"a": 5.845}, "sites": [["Ni", "8c", 0.25, 0.25, 0.25], ["Ti", "4a", 0, 0, 0], ["Al", "4b", 0.5, 0.5, 0.5]]}}, "values": {"volume_Å3_per_atom": 12.34, "density_g_per_cm3": 6.47, "formation_energy_eV_per_atom": -0.651, "band_gap_eV": 0.0, "magnetic_order": "none"}, "notes_on_the_results": {"notes": ["Relaxed Ni₂TiAl: space group Fm-3m, 4 atoms in the primitive cell, 12.34 Å³ per atom, 6.47 g/cm³", "Neighbours: Ni has 4 Al at 2.52 Å, 4 Ti at 2.52 Å and 6 Ni at 2.91 Å. Ti has 8 Ni at 2.52 Å and 6 Al at 2.91 Å. Al has 8 Ni at 2.52 Å and 6 Ti at 2.91 Å.", "Formation energy: −0.651 eV per atom, from ferromagnetic fcc Ni (space group Fm-3m), ω-Ti (space group P6/mmm; PBE+D3 puts this form 15 meV per atom lower than hcp Ti) and fcc Al (space group Fm-3m).", "Magnetism: no moments. No lower state came from starting with parallel or opposed spins.", "Band gap (PBE+D3): none, so it is a metal. The density of states at the Fermi level, averaged over about 0.1 eV, is 0.88 per eV per atom."]}, "run_times": {"this_calculation": ["PBE+D3 single point, 16 runs: from 3 s (4 atoms, 9×9×9 k-mesh, light settings) to 12 s (8 atoms, 432 k-points, spin-polarised, light settings) on 4 vCPUs, summing to 90 s.", "PBE+D3 relaxation, 2 runs (4 atoms): 6 s (16×16×16 k-mesh, 4 steps) and 8 s (9×9×9 k-mesh, 5 steps) on 4 vCPUs.", "PBE+D3 single point with band energies (4 atoms, 1,024 k-points, bands at 145 k-points): 5 s on 4 vCPUs (AMD EPYC).", "s-dftd3, D3 dispersion energies at several volumes (4 atoms): 2 s on 4 vCPUs (Intel Xeon).", "Together these used 7.4 vCPU-minutes."]}}